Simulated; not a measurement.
{"material": "perovskite KTaO₃, as a (110) film at +2% biaxial strain", "wanted": "its permittivity, soft modes and gap, as a capacitor's dielectric", "series": ["perovskite KTaO₃, as a (hkl) film at +2% biaxial strain: the film's plane changes", "perovskite KTaO₃, as a (110) film under biaxial strain: the strain changes", "perovskite ATaO₃, as a (110) film at +2% biaxial strain: A changes", "perovskite KMO₃, as a (110) film at +2% biaxial strain: M changes"], "method": "Plane-wave PAW DFT in VASP 6.6.1 (a patched build, r10), at 0 K and without spin, in a neutral periodic cell, K₄Ta₄O₁₂. It has a cutoff of 600 eV, mostly the GW potentials, a correction for Pulay stress, and 16 k-points, moved a quarter of a step off Γ. The learned potential PET-MAD searched for distortions from 34 shaken starts, in 2 orientations, and PBEsol relaxed its lowest 3 minima and went on from the lowest. Each functional relaxed the atoms and the lattice itself, and went on downhill wherever a vibration at Γ was unstable, alone or with a strain, whose stiffness was taken from the learned potential. So only distortions with this cell's period were tried. The film is a bulk cell with no surfaces, which can stretch and shear out of its plane. Its strain is counted from the stress-free cell's lattice in the same functional, made cubic at its own volume, and is positive in tension. Force constants are by central differences: along all 57 directions in PBEsol, and along the soft and polar ones (13 in r²SCAN+rVV10 and 14 in the LDA) in the others, with PBEsol's between the rest. Optical permittivities and Born charges are by perturbation theory, which VASP doesn't have for meta-GGAs. So each permittivity that is labelled r²SCAN+rVV10 has that functional's structure and forces, but PBEsol's optical part and Born charges on that structure. For fields of 1 MV/cm, the atoms are relaxed at fixed strain under the field's forces on their zero-field Born charges, with the symmetry that the field leaves. Gaps are on a finer mesh through Γ. A hybrid's is for the r²SCAN+rVV10 structure, as PBEsol's gap there plus the hybrid's change from it on a coarse mesh. The dielectric-dependent hybrid is PBE0 with its share of exact exchange set to 1 over PBEsol's mean optical permittivity there.", "definitions": "Permittivities are relative and at fixed strain, for one domain with classical ions at 0 K, and have no part from moving walls, hopping defects or carriers. a, b and c are the conventional axes of the ideal perovskite structure, as this cell deforms them. Where it shears them, values along a, b and c are along the three perpendicular directions that lie nearest to them. A mean is a third of the trace. A numerical range is for every force constant being 0.1 eV/Å² stiffer or softer, and a permittivity is given as over a value where a direction that carries a dipole is too flat to resolve. The permittivity between two fields is the change in electric displacement over the change in field, each applied to the relaxed cell. An axis's soft mode is the lowest transverse vibration that gives at least a tenth of the ions' permittivity along it, or else the one that gives most. Where several give about a tenth, a slight change in the forces can change which that is. Even with no strain, a film's plane can split equal vibrations, and so their share. A negative frequency is an imaginary one. A polar distortion is one that allows a polarisation which the ions on their ideal sites wouldn't, and may be only a dopant's off-centring. Shifts are from the nearest ideal sites, less the anions' mean shift. Their polarisation has no part from the electrons, and includes that of the atoms that move around a dopant or vacancy, which isn't ferroelectricity. Space groups hold within 0.012 Å, and coordinations are Hoppe's effective ones. A cell's framework is the bonds of the cations on Ta's sites, up to 1.3 times each one's mean length. The cell counts as its phase while it keeps most of the ideal framework's bonds, gains few others, and keeps roughly its shape, so it may be tilted, distorted, or rebuilt around a dopant.", "known_errors": ["Against measurements, where the first method is judged by marks that were set beforehand. In these checks alone, a cell with any polar distortion counts as having a 1/ε of 0, since none of the measured crystals is ferroelectric.", "1/ε of titanates and KTaO₃ at room temperature, in r²SCAN+rVV10, PBEsol and the LDA: 5 values are off by a mean 46%, 61% and 32%, or with signs −43%, −61% and −12% (mark 20%). That misses. Scored again afterwards, with each polar cell's own permittivity: 5 values are off by a mean 36%, 42% and 32%, or with signs −33%, −41% and −12%.", "1/ε of rutile, titanates and BaZrO₃ under 50 K, in r²SCAN+rVV10, PBEsol and the LDA: 6 values are off by a mean 32%, 49% and 31%, or with signs −27%, −49% and −2.7% (mark 20%). That misses.", "1/ε between undoped oxides or their axes, in r²SCAN+rVV10, PBEsol and the LDA: 20 changes are off by 23%, 24% and 26% of their mean size (mark 50%); the sign is right in 20, 20 and 20 of 20 (mark 80%). That passes. Scored again afterwards, with each polar cell's own permittivity: 20 changes are off by 24%, 26% and 26% of their mean size; the sign is right in 20, 19 and 20 of 20.", "Whether a crystal, alloy or strained film is ferroelectric when cold, in r²SCAN+rVV10, PBEsol and the LDA: it's right in 17, 15 and 17 of 19 (mark 80%). That passes.", "Anatase's soft mode under strain, with no measurement on strained rutile, in r²SCAN+rVV10, PBEsol and the LDA: 3 changes are off by 113%, 121% and 62% of their mean size (mark 50%); the sign is right in 3, 3 and 3 of 3 (mark 100%). That misses.", "SrTiO₃'s permittivity between ±1 MV/cm at room temperature, from a fit that is probably extrapolated, and which of two directions in rutile a field lowers more, in r²SCAN+rVV10, PBEsol and the LDA: 1 value is off by 39%, 54% and 17%, or with signs 39%, 54% and 17% (mark 30%); the sign is right in 1, 1 and 1 of 1 (mark 100%). That misses.", "Undoped oxides' soft modes at room temperature, in r²SCAN+rVV10, PBEsol and the LDA: 11 values are off by a mean 17%, 27% and 15%, or with signs −14%, −27% and −9% (mark 15%). That misses.", "Lattice constants from rutile to RuO₂, IrO₂ and SnO₂, in r²SCAN+rVV10, PBEsol and the LDA: 6 changes are off by 10%, 17% and 16% of their mean size (mark 20%); the sign is right in 6, 6 and 6 of 6 (mark 100%). That passes.", "Undoped oxides' lattice constants at room temperature, in r²SCAN+rVV10, PBEsol and the LDA: 12 values are off by a mean 0.2%, 0.3% and 1.2%, or with signs −0.2%, −0.3% and −1.2% (mark 0.5%). That passes.", "Undoped oxides' optical permittivity, which for the first method is PBEsol's on its structure, in r²SCAN+rVV10, PBEsol and the LDA: 7 values are off by a mean 15%, 16% and 15%, or with signs 15%, 16% and 15% (mark 10%). That misses.", "Undoped oxides' gaps, mostly optical ones, in HSE06, the dielectric-dependent hybrid, r²SCAN+rVV10, PBEsol and the LDA: 18 values are off by a mean 8%, 6%, 29%, 42% and 40%, or with signs −2.6%, 3.0%, −29%, −42% and −40% (mark 10%); 11 changes are off by 38%, 20%, 38%, 48% and 43% of their mean size (mark 50%); the sign is right in 10, 11, 10, 9 and 10 of 11 (mark 80%). That passes.", "A ferroelectric cell's permittivity is that of one frozen domain. So a dopant or strain that makes it more polar can lower it here, and yet raise it at room temperature, by bringing the Curie point nearer. No such permittivity has a check against measurements.", "A finer k-mesh moved a soft mode's force constant by up to 0.1 eV/Å² in rutile, anatase and SrTiO₃, which is about 3% of a permittivity of 100, and 30% of one of 1,000. Equivalent axes can differ by as much. Four cases were repeated whole on finer meshes, which moved their gaps by under 1%.", "In the first 63 repeats in Quantum ESPRESSO, with other potentials, PBEsol's 1/ε differed by a median 3%. Soft crystals differed more: KTaO₃'s permittivity was about 330 here and 2,500 there, and BaO's 109 and 75.", "The learned potential slightly favours polar forms. Of the first 135 cells that were searched again from another seed, two ended lower, by 1 and 4 meV per formula unit. "], "doubts": ["Some of these results are doubtful; see the notes after them."], "static_permittivity_along_a_b_c": {"r²SCAN+rVV10": [211, 211, 36.2], "PBEsol": [255, 255, 35.1], "LDA": [129, 129, 47.9]}, "optical_permittivity_along_a_b_c": {"PBEsol on the r²SCAN+rVV10 structure": [5.39, 5.39, 5.02], "PBEsol": [5.39, 5.39, 5.01], "LDA": [5.44, 5.44, 5.15]}, "normal to the film": {"static_permittivity's_numerical_range": {"r²SCAN+rVV10": [169], "PBEsol": [183, 208], "LDA": [106, 115]}}, "its_share_of_the_ions'_permittivity": {"r²SCAN+rVV10": [0.6, 0.6, 0.89], "PBEsol": [0.6, 0.6, 0.91], "LDA": [0.52, 0.52, 0.88]}, "the_cell's_lowest_and_highest_optical_vibration_per_cm": {"PBEsol": [58, 892]}, "gap_eV": {"r²SCAN+rVV10": 2.58, "PBEsol": 2.09, "LDA": 2.07, "HSE06": 3.54, "dielectric-dependent hybrid": 3.77}, "dielectric-dependent_hybrid's_share_of_exact_exchange": 0.19, "space_group": {"r²SCAN+rVV10": "Cmm2, with a polar distortion", "PBEsol": "Cmm2, with a polar distortion", "LDA": "Cmm2, with a polar distortion"}, "a_b_c_A": {"r²SCAN+rVV10": [3.996, 3.996, 4.062], "PBEsol": [3.999, 4.0, 4.066], "LDA": [3.969, 3.969, 4.036]}, "angles_deg": {"r²SCAN+rVV10": [90.0, 90.0, 91.9], "PBEsol": [90.0, 90.0, 91.9], "LDA": [90.0, 90.0, 92.0]}, "volume_per_formula_unit_A3": {"r²SCAN+rVV10": 64.81, "PBEsol": 65.01, "LDA": 63.55}, "mean_polar_shift_of_Ta_along_a_b_c_A": {"r²SCAN+rVV10": [0.0, 0.0, -0.106], "PBEsol": [0.0, 0.0, -0.109], "LDA": [0.0, 0.0, -0.093]}, "mean_angle_at_the_anions_that_join_octahedra_deg": {"r²SCAN+rVV10": 176.1, "PBEsol": 176.0, "LDA": 176.4}, "as_a_film": {"normal_along_a_b_c": [0.71, 0.71, 0.0], "mean_stress_in_the_plane_GPa": {"r²SCAN+rVV10": 6.2, "PBEsol": 5.7, "LDA": 6.6}, "energy_over_the_stress-free_cell_meV_per_formula_unit": {"r²SCAN+rVV10": 53.7, "PBEsol": 49.4, "LDA": 56.8}}, "what_explains_them_in_r²SCAN+rVV10": {"by_element": {"K": {"mean_bond_A": 2.837, "shortest_bond_A": 2.779, "coordination": 11.9, "largest_shift_A": 0.06, "mean_PBEsol_born_charge_along_a_b_c_e": [1.15, 1.15, 1.17]}, "Ta": {"mean_bond_A": 1.997, "shortest_bond_A": 1.917, "coordination": 5.8, "largest_shift_A": 0.11, "mean_PBEsol_born_charge_along_a_b_c_e": [8.61, 8.61, 7.68]}, "O": {"largest_shift_A": 0.01, "mean_PBEsol_born_charge_along_a_b_c_e": [-3.25, -3.25, -2.95]}}, "framework's_bonds": {"ideal": 24, "lost": 0, "new": 0}, "valence_edge": {"over_the_mean_potential_at_the_oxygen_cores_eV": 122.3, "elements'_shares": {"O": 1.0}}, "conduction_edge": {"over_the_mean_potential_at_the_oxygen_cores_eV": 124.88, "elements'_shares": {"Ta": 0.94}}}, "changes": {"from": "perovskite KTaO₃, as a (110) film at 0% biaxial strain", "1000 over the static permittivity normal to the film": {"r²SCAN+rVV10": 1.8, "PBEsol": 2.0, "LDA": 2.8, "methods_agree_on_the_sign": "yes"}, "1000 over the mean static permittivity": {"r²SCAN+rVV10": 2.0, "PBEsol": 2.3, "LDA": 3.5, "methods_agree_on_the_sign": "yes"}, "the gap, in eV": {"r²SCAN+rVV10": -0.04, "PBEsol": -0.03, "LDA": -0.03, "HSE06": -0.04, "dielectric-dependent hybrid": 0.01, "methods_agree_on_the_sign": "too close to tell"}}, "r²SCAN+rVV10_structure": {"cell_A": [[3.995, -0.067, -4.062], [3.995, -0.067, 4.062], [0.133, -7.99, 0.0]], "fractional_positions": {"K": "0.0037 0.9963 0.5000; 0.0037 0.9963 0.0000; 0.5037 0.4963 0.5000; 0.5037 0.4963 0.0000", "Ta": "0.0088 0.4912 0.7500; 0.0088 0.4912 0.2500; 0.5088 0.9912 0.7500; 0.5088 0.9912 0.2500", "O": "0.9963 0.5037 0.5000; 0.9963 0.5037 0.0000; 0.2448 0.2552 0.7500; 0.4963 0.0037 0.5000; 0.2448 0.2552 0.2500; 0.4963 0.0037 0.0000; 0.2463 0.7537 0.7500; 0.2463 0.7537 0.2500; 0.7463 0.2537 0.7500; 0.7448 0.7552 0.7500; 0.7463 0.2537 0.2500; 0.7448 0.7552 0.2500"}}, "notes_on_the_results": {"doubts": ["In r²SCAN+rVV10, PBEsol and the LDA the cell is polar, so its permittivity may be a frozen ferroelectric's, and far from that at room temperature."]}, "run_times": ["a search with the learned potential PET-MAD, 2 runs (20 atoms): 94 to 103 s each on 16 vCPUs (AMD EPYC).", "PBEsol relaxation in VASP, 6 runs (20 atoms): 158 to 516 s each on 16 vCPUs (AMD EPYC, Intel Xeon).", "PBEsol forces on displaced atoms in VASP, 3 runs (20 atoms): 486 to 724 s each on 16 vCPUs (AMD EPYC).", "r²SCAN+rVV10 relaxation in VASP, 2 runs (20 atoms): 527 to 783 s each on 16 vCPUs (AMD EPYC, Intel Xeon).", "PBEsol permittivity and Born charges by perturbation theory in VASP, 3 runs (20 atoms): 509 to 1,162 s each on 16 vCPUs (AMD EPYC, Intel Xeon).", "r²SCAN+rVV10 forces on displaced atoms in VASP, 5 runs (20 atoms): 503 to 865 s each on 16 vCPUs (AMD EPYC, Intel Xeon).", "r²SCAN+rVV10 relaxation under constant forces in VASP (20 atoms): 717 s on 16 vCPUs (AMD EPYC).", "r²SCAN+rVV10 levels on a fine mesh in VASP (20 atoms): 289 s on 16 vCPUs (AMD EPYC).", "PBEsol relaxation under constant forces in VASP (20 atoms): 169 s on 16 vCPUs (Intel Xeon).", "PBEsol levels on a fine mesh in VASP, 3 runs (20 atoms): 164 to 189 s each on 16 vCPUs (AMD EPYC).", "LDA relaxation in VASP, 2 runs (20 atoms): 219 to 279 s each on 16 vCPUs (AMD EPYC).", "LDA forces on displaced atoms in VASP, 4 runs (20 atoms): 119 to 515 s each on 16 vCPUs (AMD EPYC).", "LDA permittivity and Born charges by perturbation theory in VASP (20 atoms): 733 s on 16 vCPUs (Intel Xeon).", "LDA relaxation under constant forces in VASP (20 atoms): 241 s on 16 vCPUs (AMD EPYC).", "LDA levels on a fine mesh in VASP (20 atoms): 196 s on 16 vCPUs (Intel Xeon).", "HSE06 single point in VASP, 2 runs (20 atoms): 420 to 492 s each on 32 vCPUs (AMD EPYC).", "dielectric-dependent hybrid single point in VASP (20 atoms): 461 s on 32 vCPUs (AMD EPYC)."]}